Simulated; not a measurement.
{"formula": "TlPuCl5", "space_group": "C2/c", "property": "Bader charges", "method": {"name": "r²SCAN+U (U = 1 eV on Pu), with Bader's analysis of the density", "program": "our DFT code", "known_error": "In our tests on over 100 crystals, our DFT code's and VASP's mean charges of an element differed by 0.01 e in the median, and by about 0.3 e at most, in perchlorates, where our DFT code's match a calculation with all the electrons."}, "notes": ["Sites are numbered by element in the order of the structure's list, and are given only where an element's atoms differ by 0.05 e or more.", "A Bader charge is not an oxidation state: in a salt it's usually smaller, and in an alloy it also counts how the atoms share the space.", "Our own script averages the atoms' charges, and gives any maximum of the density on a bond between two like atoms of a non-metal or metalloid to those atoms.", "The values leave out spin–orbit coupling.", "The remaining notes are on the crystal's structure and ground state.", "r²SCAN+U can choose the wrong magnetic order, or give one to a crystal that really has none."], "caution": "The crystal's structure or ground state is in some doubt; see the notes after the results.", "structure": {"cell": {"a": 11.787, "b": 8.138, "c": 10.67, "beta": 112.18}, "sites": [["Tl", "4e", 0, 0.4801, 0.25], ["Pu", "4a", 0, 0, 0], ["Cl", "4e", 0, 0.069, 0.25], ["Cl", "8f", 0.0909, 0.291, 1.0143], ["Cl", "8f", 0.2145, 0.1156, 0.6204]], "relaxed_in": "r²SCAN+U (U = 1 eV on Pu)", "starting_structure": "a calculated one from the Alexandria database"}, "values": {"mean_charges_e": {"Tl": 0.82, "Pu": 2.29, "Cl": -0.62}, "charges_of_unlike_sites_e": {"Cl1": -0.67, "Cl2": -0.62, "Cl3": -0.6}, "mean_basin_volumes_Å3": {"Tl": 33.5, "Pu": 18.3, "Cl": 34.2}}, "ground_state": {"method": "r²SCAN+U", "program": "our DFT code", "energy_above_hull_meV_per_atom": 54, "magnetic_order": "antiferromagnetic"}, "notes_on_the_results": {"notes": ["The basins leave out 6% of the cell, where the density is under 0.001 electrons per bohr³.", "The remaining notes are on the crystal's structure and ground state.", "The ground state's moments on plutonium are the spins alone, without the orbital moments that spin–orbit coupling brings. The real moments on plutonium, and their order, may be quite different, or they may vanish."]}, "run_times": {"this_property": ["Our DFT code, r²SCAN+U single point with Bader charges (14 atoms, 96 k-points, spin-polarised): 83 s on 16 vCPUs (Intel Xeon)."]}}